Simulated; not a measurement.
{"formula": "La6PtSn2", "space_group": "P-62m", "property": "surface energy and work function", "of": {"face": "(1 0 -1 0)", "termination": "La, with Sn at 0.59 Å and La at 1.26 Å beneath it as cut"}, "method": {"name": "r²SCAN on a slab", "program": "dft", "known_error": "In our r²SCAN tests on four faces of Fe and Ni, work functions were 0.25 to 1.0 eV too low, and Fe's mean surface energy matched measurement; other magnets' are untested."}, "notes": ["The slab was started in the crystal's magnetic order, and no other was tried at the face.", "The surface stress is rough: in our test on one face of a metal, it went from 0.8 to 1.9 N/m with the mesh and the thickness.", "The moments are sizes, for each element's outermost atoms, however deep those lie. Each is within a sphere whose radius is about 0.4 of its atom's shortest bond, so a change in that bond at the face changes the value by that alone.", "The cut breaks 15.6 La–Sn (3.38 to 3.44 Å) and 10.4 La–La (3.74 to 3.77 Å) bonds per nm², for the two new faces together.", "The slab is bare and stoichiometric. A learned potential (PET-OMat) chose its cut and starting positions, from which r²SCAN relaxed it. A reconstruction may have been missed, and no other thickness was tried.", "The values leave out spin–orbit coupling.", "The remaining notes are on the crystal's structure and ground state.", "r²SCAN can give a metal moments that are too large, or that the real one lacks, and can choose the wrong order."], "caution": "The crystal's structure or ground state is in some doubt; see the notes after the results.", "structure": {"cell": {"a": 8.725, "c": 4.403}, "sites": [["La", "3f", 0.4105, 0, 0], ["La", "3g", 0.7588, 0, 0.5], ["Pt", "1a", 0, 0, 0], ["Sn", "2d", "1/3", "2/3", 0.5]], "relaxed_in": "r²SCAN", "starting_structure": "a calculated one from the Alexandria database", "slab": {"atoms": 18, "thickness_A": 15.1, "surface_cell": {"a": 4.4, "b": 8.72, "gamma": 90.0}}}, "values": {"surface_energy_J_per_m2": 0.82, "work_function_eV": 2.72, "tensile_surface_stress_averaged_over_directions_N_per_m": 0.2, "outer_atoms_move_out_from_slab_middle_A": {"La": -0.04}, "moment_within_spheres_of_topmost_atoms_μB": {"La": 0.11}, "their_moment_within_spheres_in_the_crystal_μB": {"La": 0.29}}, "ground_state": {"method": "r²SCAN", "program": "dft", "energy_above_hull_meV_per_atom": 32, "magnetic_order": "antiferromagnetic", "kind_of_order_is_decided_in_this_method": false}, "notes_on_the_results": {"notes": ["Another cut of this face gives 0.86 J/m².", "The remaining notes are on the crystal's structure and ground state.", "The magnetic order is undecided, since the lowest states are too close to rank with confidence.", "In its magnetic order, a distortion shifts atoms by up to 0.02 Å, which is averaged out in the structure that is given."]}, "run_times": {"this_property": ["The learned potential PET-OMat, first guess at the structure, which DFT may not use (18 atoms): 9 s on 4 vCPUs (AMD EPYC).", "The learned potential PET-OMat, screening and relaxations of candidate slabs, 3 runs (at most 96 atoms): from 28 s (1 face) to 4.2 min (10 faces) on 16 vCPUs (AMD EPYC), summing to 5.9 min.", "r²SCAN relaxation in a fixed cell, 3 runs (spin-polarised, cell with vacuum): from 4.0 min (18 atoms, 45 k-points, 7 steps) to 21 min (36 atoms, 27 k-points, 9 steps) on 16 vCPUs (AMD EPYC), summing to 43 min.", "r²SCAN single point, 6 runs (spin-polarised): from 2.7 min (18 atoms, 91 k-points, cell with vacuum) to 16 min (36 atoms, 52 k-points, cell with vacuum) on 16 vCPUs (AMD EPYC), summing to 40 min.", "r²SCAN relaxation in a fixed cell, with its SCF unconverged (72 atoms, 18 k-points, spin-polarised, cell with vacuum): 2.1 h on 32 vCPUs (AMD EPYC).", "r²SCAN relaxation in a fixed cell, with its SCF unconverged (54 atoms, 15 k-points, spin-polarised, cell with vacuum): 5.1 h on 16 vCPUs (Intel Xeon).", "r²SCAN relaxation in a fixed cell, out of memory, 2 runs (spin-polarised, cell with vacuum): 4 s (54 atoms, 15 k-points) and 7 s (72 atoms, 18 k-points) on 32 vCPUs (Intel Xeon).", "r²SCAN relaxation in a fixed cell, unfinished (72 atoms, 18 k-points, spin-polarised, cell with vacuum): 5.0 h on 32 vCPUs (Intel Xeon).", "r²SCAN relaxation in a fixed cell, unfinished (54 atoms, 15 k-points, spin-polarised, cell with vacuum): 10 h on 16 vCPUs (AMD EPYC).", "Together these used 493 vCPU-hours.", "These runs were for 5 cuts of its faces together."]}}